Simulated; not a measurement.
{"title": "CF₄ breaking its C–F bond, on bare MgO(100)", "sort": "an etchant's dissociation", "process": "chemical etching, by neutral molecules or atoms in a vacuum, with no ions, light or solvent", "equation": "the surface + CF₄(g) → CF₃ (on 1 Mg and 1 O) + F (on 1 Mg), with the surface's Mg33–O81 parted", "notation": "A star marks an atom that is bound to the rest of the solid, a dot a dangling bond, and (g) one molecule or atom in the gas.", "surface": "bare MgO(100).", "molecules": ["CF₄, carbon tetrafluoride"], "series": [{"series": "A molecule breaks one of its bonds on a bare surface (the surface: bare MgO(100))", "what_changes": "the etchant", "here": "CF₄"}, {"series": "A molecule breaks one of its bonds on a bare surface (the etchant: CF₄)", "what_changes": "the surface and its site", "here": "bare MgO(100)"}], "method": {"slab": "The slab was cut from the bulk crystal, with 3 planes, of which the lowest is held. Its back is bare and relaxed. For this record DFT relaxed all but the 32 held atoms of the slab's 96 (Mg₄₈O₄₈), in a periodic cell of 11.87 by 11.87 Å at 90° (1.41 nm²) that is 22.5 Å high. The cell's sides and the held atoms' places were set beforehand, with our DFT code, another plane-wave PAW code.", "dft": "Plane-wave PAW DFT in VASP 6.6.1, with a cutoff of 500 eV, the Γ point alone, Gaussian smearing of 0.01 eV and a dipole correction. Each gas is one molecule in a box, at the same cutoff. The PAW datasets are VASP's C_GW_new, F_GW_new, Mg and O_GW_new, whose projectors are applied in real space on slabs. Structures were converged on r²SCAN+rVV10's own forces, to 0.03 eV/Å unless a doubt says otherwise, by our optimiser, in which a learned potential only chooses the next point. Each energy is then a single point from a fresh start, with its total moment held at a whole number. Where a closed shell on a slab had orbitals that polarise easily, or a narrow gap, a start with opposed moments was tried too, and a triplet if that won, if the gap was narrow or, in r²SCAN+rVV10, if one atom had filled and empty levels close together. A molecule with a small gap was tried at other total moments. Other methods began from r²SCAN+rVV10's moments, and on a slab kept an open shell's total. The lowest state is given, and that search can miss a lower one. The values in HSE06-D3(BJ), rev-vdW-DF2 and RPBE are such single points on r²SCAN+rVV10's structures, and not those methods' own minima or saddles. RPBE has no dispersion term, so can put a state that dispersion binds, as it does a large adsorbed molecule, far too high. Short launches in RPBE start each run, seed its spins, and print the charges of r²SCAN+rVV10's orbitals, which they then hold still. Their energies and forces, of which VASP can warn, aren't used. HSE06's exact exchange is on VASP's coarser grid (PRECFOCK = Fast), which by an estimate puts about 1% of such cases off by 0.02 to 0.05 eV, or over 10% of a small value.", "search": "Paths were searched with the potential PET-MAD (PET-MAD-S 1.6, learned from r²SCAN without spin), with D3(BJ) added. From 1 choice of reacting atoms it relaxed 296 poses with the bonds half made, tried to climb from 15 of them to saddles, and drove the bonds from 30 other starts, and found 30 paths, repeats included. 3 of the lowest paths were then tried in DFT. The record gives one that runs downhill from the gas if there is one, and otherwise the lowest, preferring those without side reactions. Each saddle has a negative curvature in DFT, and was followed down on both sides. A lower path, or another reaction altogether, may exist. Any barrier between the gas and the path's start wasn't searched for in DFT. Beside those counts, a second search from 24 new starts, with another learned potential, offered DFT no further path. The lowest product was sought from poses of the whole gas, and then by 210 relaxations in another learned potential, with the fragments set down at random sites or as in like cases' products. DFT relaxed 4 of the forms that those searches gave. The times that are listed leave out those searches' runs on the potentials.", "zero_point_terms": "They are harmonic, from the vibrations of 15 atoms at and around the reacting bonds, with all the others held. DFT's are from central differences of 0.03 Å, which soften the turning of an X–H, so that a free H₂'s or HF's reads up to about 200i cm⁻¹. "}, "known_errors": ["This sort of step hasn't been checked against measurements. Where 17 saddles from the same search were set against experiments, mostly for small molecules on silicon and metals, r²SCAN+rVV10's energy from the gas was off by 0.38 eV on average (70% of their mean size), and too low in 16. These checks, and any counts of repeated searches, are from calculations in our DFT code, another code. The quickest 26 of 28 steps that were searched afresh in both codes had the same sort of outcome, though in one a search found only a part of the path. Their r²SCAN+rVV10 barriers and other energies differed by a mean 0.018 eV (under 2%), and by at most 0.05 eV but for two reaction energies (0.13 and 0.28 eV), whose searches probably found different products. The other 2 weren't compared.", "In a random 44 steps with a whole barrier, a harder search from another seed moved that by a mean 0.04 eV (3%), and lowered no highest saddle by over 0.05 eV, but in two it found only a barrier 0.3 or 0.5 eV (5 or 48%) higher. Of eight with a partial or stray path, it lowered one by 1.05 eV (75% of those barriers' mean). Of 11 with no barrier, it gave a saddle in one. ", "Energies are electronic ones, extrapolated to no smearing, with no zero-point, thermal or entropy terms and no spin–orbit coupling. They hold for this slab and coverage, and the slab's size wasn't varied for this case.", "The usual search tries only some starts, at nearby pairs of sites, so for a dissociation it can miss a much easier route, such as an attack from another side or by a farther atom."], "doubts": ["Some of these results are doubtful; see the notes after them."], "reacting_bonds": {"mechanism_searched": "One C–F bond parts. The halves were drawn towards open atoms of the surface, but are free to end anywhere, or to part further.", "site_and_mechanism": "with F drawn to Mg and C to O", "bonds_to_break": ["F98–C97"], "pairs_that_the_search_drew_together": ["Mg65–F98", "O81–C97"]}, "outcome": "One saddle was found on the path.", "values": [{"quantity": "barrier", "definition": "The energy of the saddle less that of the path's start.", "eV": {"r²SCAN+rVV10": 2.22, "HSE06-D3(BJ)": 2.58, "rev-vdW-DF2": 2.11, "RPBE": 2.53}, "agreement": "The slab's 3 methods with dispersion span 0.47 eV, or 21% of r²SCAN+rVV10's value.", "zero_point_term_to_add_eV": {"r²SCAN+rVV10": -0.08}}, {"quantity": "saddle's energy from the gas", "definition": "The energy of the saddle less that of the reactants apart. It's negative where the saddle lies below the gas's level.", "eV": {"r²SCAN+rVV10": 1.94, "HSE06-D3(BJ)": 2.34, "rev-vdW-DF2": 1.93, "RPBE": 2.72}, "agreement": "The slab's 3 methods with dispersion agree on the sign, and span 0.41 eV, or 21% of r²SCAN+rVV10's value. RPBE, without dispersion, has the same sign as r²SCAN+rVV10.", "zero_point_term_to_add_eV": {"r²SCAN+rVV10": -0.05}}, {"quantity": "reverse barrier", "definition": "The energy of the saddle less that of the path's end.", "eV": {"r²SCAN+rVV10": 2.59, "HSE06-D3(BJ)": 2.86, "rev-vdW-DF2": 2.4, "RPBE": 2.62}, "agreement": "The slab's 3 methods with dispersion span 0.46 eV, or 18% of r²SCAN+rVV10's value.", "zero_point_term_to_add_eV": {"r²SCAN+rVV10": -0.06}}, {"quantity": "largest rise", "definition": "Each method's own largest rise from one state to a later one, between the reactants and the products, among the states that it calculated. In r²SCAN+rVV10 it's from the path's start to the saddle.", "eV": {"r²SCAN+rVV10": 2.22, "HSE06-D3(BJ)": 2.58, "rev-vdW-DF2": 2.11, "RPBE": 2.72}, "agreement": "The slab's 3 methods with dispersion span 0.47 eV, or 21% of r²SCAN+rVV10's value.", "zero_point_term_to_add_eV": {"r²SCAN+rVV10": -0.08}}, {"quantity": "adsorption energy", "definition": "The energy of the path's start less that of the reactants apart. It's negative where the gas binds, before it reacts. Only places near the reacting sites were searched.", "eV": {"r²SCAN+rVV10": -0.29, "HSE06-D3(BJ)": -0.23, "rev-vdW-DF2": -0.18, "RPBE": 0.19}, "agreement": "The slab's 3 methods with dispersion agree on the sign, and span 0.11 eV, or 38% of r²SCAN+rVV10's value. RPBE, without dispersion, has the opposite sign to r²SCAN+rVV10.", "zero_point_term_to_add_eV": {"r²SCAN+rVV10": 0.02}}, {"quantity": "reaction energy", "definition": "The energy of the path's end less that of the reactants apart. It's negative where the step releases energy. The product is the minimum in which this path ends, and may not be the lowest.", "eV": {"r²SCAN+rVV10": -0.65, "HSE06-D3(BJ)": -0.52, "rev-vdW-DF2": -0.47, "RPBE": 0.09}, "agreement": "The slab's 3 methods with dispersion agree on the sign, and span 0.18 eV, or 28% of r²SCAN+rVV10's value. RPBE, without dispersion, has the opposite sign to r²SCAN+rVV10.", "zero_point_term_to_add_eV": {"r²SCAN+rVV10": 0.01}}], "rate_constants": {"about": "log₁₀ of rates in s⁻¹ over one saddle at one site, by harmonic transition-state theory. Each takes its method's energies, and r²SCAN+rVV10's quantum vibrations of the atoms that the zero-point terms cover, with those under 50 cm⁻¹ raised to that. The spread is that of the methods with dispersion. It isn't the whole error, since tunnelling, other paths, anharmonic motion and the other atoms' entropy are left out. None is given where a barrier is too low for the theory, or from a molecule that the method binds by under 3kT. They haven't been checked against measurements, and aren't rates of growth or etching.", "tables": [{"of": "From the gas over the saddle. It's for a free site and an ideal gas at 1 Torr, and holds while adsorbed molecules mostly desorb again. None is given where they would mostly fill the site.", "rates": [{"celsius": 25, "log10_per_second": {"r²SCAN+rVV10": -31.1, "HSE06-D3(BJ)": -38.0, "rev-vdW-DF2": -31.1, "RPBE": -44.3}, "spread_in_decades": 6.9}, {"celsius": 250, "log10_per_second": {"r²SCAN+rVV10": -17.0, "HSE06-D3(BJ)": -21.0, "rev-vdW-DF2": -17.0, "RPBE": -24.6}, "spread_in_decades": 4.0}, {"celsius": 600, "log10_per_second": {"r²SCAN+rVV10": -9.3, "HSE06-D3(BJ)": -11.7, "rev-vdW-DF2": -9.3, "RPBE": -13.8}, "spread_in_decades": 2.4}]}, {"of": "From the path's start over the saddle. The molecule can desorb instead, so this doesn't rank gases by how readily they react.", "rates": [{"celsius": 25, "log10_per_second": {"r²SCAN+rVV10": -24.8, "HSE06-D3(BJ)": -30.8, "rev-vdW-DF2": -22.8, "RPBE": null}, "spread_in_decades": 8.0}, {"celsius": 250, "log10_per_second": {"r²SCAN+rVV10": -9.1, "HSE06-D3(BJ)": -12.5, "rev-vdW-DF2": -8.0, "RPBE": null}, "spread_in_decades": 4.5}, {"celsius": 600, "log10_per_second": {"r²SCAN+rVV10": -0.7, "HSE06-D3(BJ)": null, "rev-vdW-DF2": null, "RPBE": null}}]}, {"of": "Backwards from the path's end over the saddle.", "rates": [{"celsius": 25, "log10_per_second": {"r²SCAN+rVV10": -30.7, "HSE06-D3(BJ)": -35.3, "rev-vdW-DF2": -27.6, "RPBE": -31.3}, "spread_in_decades": 7.7}, {"celsius": 250, "log10_per_second": {"r²SCAN+rVV10": -12.3, "HSE06-D3(BJ)": -14.9, "rev-vdW-DF2": -10.5, "RPBE": -12.6}, "spread_in_decades": 4.4}, {"celsius": 600, "log10_per_second": {"r²SCAN+rVV10": -2.4, "HSE06-D3(BJ)": -4.0, "rev-vdW-DF2": -1.4, "RPBE": -2.7}, "spread_in_decades": 2.6}]}]}, "notes": ["A separate search over sites and conformers found no product of this equation alone that lies more than 0.05 eV below this path's."], "states": {"about": "All of these are r²SCAN+rVV10's, unless a key names another method. An atom's number is its place in the cell, and a bonded neighbour is any atom within about 1.3 times the sum of the covalent radii, which at a saddle can be a mere contact. Energies count from the surface before the step, with any arriving gas far away. An imaginary wavenumber is from DFT's curvature along a direction that the optimiser's model gave, so its size is roughly a lower limit. A slab's gap and edges are those of the whole thin slab at its k-points, surface states and underside included, so they aren't the material's own. Where a molecule has no bound empty level, its LUMO is a state of its box. The dipole is the whole cell's, and is positive where its positive end is on top. Bader's charges are from VASP's smooth valence density, in basins that critic2 found, and in tests lay up to 0.23 e from those of our DFT code (about 6% of Si's, and 10% of H's). ", "in_order": [{"state": "the surface before the step", "is": "a minimum", "bonded_neighbours_Å": {"Mg65": "O49 2.07, O93 2.10, O84 2.10, O96 2.10, O81 2.10", "O81": "Mg69 2.10, Mg66 2.10, Mg70 2.10, Mg65 2.10, Mg33 2.12"}, "bader_charges_e": {"Mg65": 1.67, "O81": -1.67}, "gap_eV": {"r²SCAN+rVV10": 4.07, "HSE06-D3(BJ)": 4.87}, "band_edges_from_the_vacuum_eV": {"r²SCAN+rVV10": {"highest_filled": -5.46, "lowest_empty": -1.39}, "HSE06-D3(BJ)": {"highest_filled": -6.11, "lowest_empty": -1.24}}, "dipole_e_Å": -0.01}, {"state": "the arriving gas", "is": "a molecule of CF₄", "lengths_Å": {"F98–C97": 1.32}, "bonded_neighbours_Å": {"C97": "F100 1.32, F101 1.32, F98 1.32, F99 1.32", "F98": "C97 1.32"}, "bader_charges_e": {"C97": 2.64, "F98": -0.66}, "homo_lumo_gap_eV": {"r²SCAN+rVV10": 10.78, "HSE06-D3(BJ)": 11.86}}, {"state": "the path's start", "is": "a minimum", "energy_eV": -0.29, "lengths_Å": {"F98–C97": 1.33, "Mg65–F98": 2.79, "O81–C97": 3.27}, "bonded_neighbours_Å": {"Mg65": "O49 2.08, O96 2.10, O93 2.10, O84 2.10, O81 2.10", "O81": "Mg70 2.10, Mg66 2.10, Mg65 2.10, Mg69 2.10, Mg33 2.11", "C97": "F99 1.32, F100 1.32, F98 1.33, F101 1.33", "F98": "C97 1.33"}, "bader_charges_e": {"Mg65": 1.68, "O81": -1.66, "C97": 2.63, "F98": -0.68, "sum over the atoms from the gas": -0.05}, "gap_eV": {"r²SCAN+rVV10": 4.08, "HSE06-D3(BJ)": 4.85}, "dipole_e_Å": 0.07, "other_bonds_since_the_reactants": "Mg69–F101 formed"}, {"state": "the saddle", "is": "a saddle", "energy_eV": 1.94, "lengths_Å": {"F98–C97": 1.51, "Mg65–F98": 2.07, "O81–C97": 1.9}, "imaginary_wavenumber_per_cm": 324, "bonded_neighbours_Å": {"Mg65": "O96 2.06, O93 2.12, O84 2.12, O49 2.13, O81 2.17, F98 2.07", "O81": "Mg70 2.16, Mg65 2.17, Mg66 2.18, Mg69 2.20, Mg33 2.40", "C97": "F101 1.35, F100 1.36, F99 1.51, F98 1.51", "F98": "C97 1.51, Mg65 2.07"}, "bader_charges_e": {"Mg65": 1.68, "O81": -1.36, "C97": 2.11, "F98": -0.61, "sum over the atoms from the gas": -0.42}, "gap_eV": {"r²SCAN+rVV10": 3.43, "HSE06-D3(BJ)": 4.64}, "dipole_e_Å": -0.4, "other_bonds_since_the_reactants": "Mg69–F101 and Mg70–F99 formed"}, {"state": "the path's end", "is": "a minimum", "energy_eV": -0.65, "lengths_Å": {"F98–C97": 2.82, "Mg65–F98": 1.82, "O81–C97": 1.32}, "bonded_neighbours_Å": {"Mg65": "F98 1.82, O96 2.00, O84 2.16, O93 2.16, O81 2.43, O49 2.48", "O81": "C97 1.32, Mg70 2.26, Mg66 2.31, Mg69 2.32, Mg65 2.43", "C97": "O81 1.32, F100 1.33, F101 1.33, F99 1.43, Mg70 2.66", "F98": "Mg65 1.82"}, "bader_charges_e": {"Mg65": 1.68, "O81": -1.43, "C97": 2.49, "F98": -0.88, "sum over the atoms from the gas": -0.4}, "gap_eV": {"r²SCAN+rVV10": 3.96, "HSE06-D3(BJ)": 4.92}, "dipole_e_Å": -0.84, "other_bonds_since_the_reactants": "Mg70–C97 and Mg70–F99 formed, and Mg33–O81 parted"}]}, "structures": {"about": "Positions in Å of the reacting groups and the atoms that hold them, with the vacuum along +z. The minima and saddles are r²SCAN+rVV10's. The slab is periodic in its plane, so two bonded atoms may be printed a cell apart.", "the path's start": "Mg33 13.33 13.34 8.12; O49 11.85 11.86 8.11; Mg65 11.85 11.86 10.19; Mg66 11.85 14.83 10.18; Mg69 14.82 11.86 10.20; Mg70 14.81 14.82 10.18; O81 13.33 13.34 10.23; O84 13.33 10.37 10.22; O93 10.36 13.34 10.23; O96 10.36 10.37 10.23; C97 13.61 12.50 13.37; F98 12.43 12.12 12.91; F99 13.73 13.81 13.26; F100 13.71 12.15 14.64; F101 14.58 11.90 12.69", "the saddle": "Mg33 13.33 13.34 8.07; O49 11.86 11.88 8.14; Mg65 11.81 11.82 10.27; Mg66 11.80 14.87 10.20; Mg69 14.87 11.80 10.21; Mg70 14.85 14.87 10.26; O81 13.33 13.34 10.47; O84 13.34 10.36 10.20; O93 10.35 13.36 10.20; O96 10.35 10.37 10.23; C97 13.53 13.16 12.35; F98 12.24 12.38 12.21; F99 14.32 14.43 12.21; F100 13.26 13.42 13.66; F101 14.48 12.20 12.33", "the path's end": "Mg33 13.31 13.32 8.00; O49 11.88 11.89 8.13; Mg65 11.69 11.70 10.59; Mg66 11.73 14.91 10.24; Mg69 14.90 11.74 10.24; Mg70 14.94 14.95 10.23; O81 13.40 13.41 10.82; O84 13.36 10.38 10.21; O93 10.37 13.37 10.21; O96 10.31 10.32 10.16; C97 13.61 13.61 12.11; F98 11.63 11.63 12.41; F99 14.61 14.61 12.27; F100 12.56 14.11 12.76; F101 14.11 12.55 12.75"}, "notes_on_the_results": {"doubts": ["Another proposed path, which might be lower, came to nothing in DFT. It reacted in another way first."]}, "run_times": ["search for the step's paths with the learned potential PET-MAD and D3(BJ), 2 runs (101 atoms): 1,760 to 3,530 s each on 16 vCPUs (AMD EPYC).", "starts for a second search with the learned potential PET-MAD and D3(BJ), 2 runs (101 atoms): 321 to 372 s each on 8 vCPUs (AMD EPYC, Intel Xeon).", "searches for saddles and their ends with a learned potential, and not DFT, 2 runs (101 atoms): 55 to 86 s each on one shared H100.", "r²SCAN+rVV10 relaxation in VASP, with the learned potential PET-MAD choosing the steps, 10 runs (96 to 101 atoms): 246 to 2,741 s each on 32 vCPUs (AMD EPYC, Intel Xeon).", "r²SCAN+rVV10 single point in VASP, after a rough start in RPBE, 12 runs (96 to 101 atoms): 166 to 303 s each on 32 vCPUs (AMD EPYC, Intel Xeon).", "r²SCAN+rVV10 relaxation of a molecule in VASP, with the learned potential PET-MAD choosing the steps (5 atoms): 335 s on 8 vCPUs (AMD EPYC).", "r²SCAN+rVV10 single point of a molecule in VASP, after a rough start in RPBE (5 atoms): 136 s on 8 vCPUs (AMD EPYC).", "r²SCAN+rVV10 search for saddles and their ends in VASP, with the learned potential PET-MAD choosing the steps, 2 runs (101 atoms): 4,866 to 33,561 s each on 32 vCPUs (AMD EPYC).", "search for the lowest product with the learned potential PET-MAD and D3(BJ) (101 atoms): 414 s on 16 vCPUs (AMD EPYC).", "rev-vdW-DF2 single point of a molecule in VASP, after a rough start in RPBE (5 atoms): 41 s on 8 vCPUs (AMD EPYC).", "RPBE single point of a molecule in VASP, after a rough start in RPBE (5 atoms): 19 s on 8 vCPUs (AMD EPYC).", "HSE06-D3(BJ) single point of a molecule in VASP, after a rough start in RPBE (5 atoms): 29 s on 8 vCPUs (AMD EPYC).", "rev-vdW-DF2 single point in VASP, after a rough start in RPBE, 6 runs (96 to 101 atoms): 132 to 252 s each on 16 vCPUs (AMD EPYC, Intel Xeon).", "RPBE single point in VASP, after a rough start in RPBE, 6 runs (96 to 101 atoms): 94 to 189 s each on 16 vCPUs (AMD EPYC).", "HSE06-D3(BJ) single point in VASP, after a rough start in RPBE, 6 runs (96 to 101 atoms): 236 to 410 s each on 32 vCPUs (AMD EPYC, Intel Xeon).", "r²SCAN+rVV10 force constants by finite differences in VASP, 6 runs (96 to 101 atoms): 4,100 to 5,764 s each on 32 vCPUs (AMD EPYC).", "r²SCAN+rVV10 force constants by finite differences in VASP (5 atoms): 697 s on 8 vCPUs (AMD EPYC)."]}